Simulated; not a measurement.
{"formula": "GaAlP2", "space_group": "I-42d", "property": "point defect", "of": {"defect": "O on P's site"}, "method": {"name": "r²SCAN supercell at one k-point, searched from several starting structures in PBEsol, corrected for its size, and set against HSE06's band edges", "program": "VASP 6.6.1, with our DFT code for the band edges and the permittivity, and pydefect 0.10.1 for the correction", "known_error": "Twenty donors' levels were 0.15 eV from measured ones on average, but the seven deeper than 0.1 eV were 0.4 off and the worst 1.4; formation energies were 0.5 eV off for Schottky and Frenkel pairs, nearly all in halides, and a like calculation of neutral oxygen vacancies was 0.8 eV off."}, "notes": ["Charges from +1 to −1 were calculated, in a supercell of 48 atoms whose images lie 10.2 Å apart. There, at one mean-value k-point, away from Γ, VASP relaxed twelve defect structures with PBEsol, and then, with r²SCAN, the best at each charge that the defect held. A relaxation stops, often at its first step in the second functional, once it is predicted to gain under 4 meV more in the first or 8 meV in the second, and that gain is counted. One that runs out of steps may have up to 50 meV left. The size correction (after Kumagai and Oba) uses a static permittivity of 10.4.", "O₂ is taken as no richer than at 1000 K and 1 bar, and all else is at 0 K.", "Only the nearest neighbours are listed, so longer bonds may be left out.", "The remaining notes are on the crystal's structure and ground state.", "The gap in r²SCAN is typically 20 to 30% too narrow, by our tests."], "caution": "Some of these results are doubtful; see the notes after them.", "values": {"host_band_gap_eV": 2.28, "stable_charges": null, "transition_levels": [{"charges": "+1/0", "above_valence_band_eV": null, "below_conduction_band_eV": null}, {"charges": "0/-1", "above_valence_band_eV": null, "below_conduction_band_eV": null}], "formation_energy_with_fermi_level_at_valence_band_top_eV": {"+1": 1.47, "0": null, "-1": 4.49}, "formation_energy_with_fermi_level_in_mid_gap_eV": null, "growth_for_these_energies": {"favours_the_defect": "most", "chemical_potentials_from_elements_at_0_K_eV": {"O": -5.22, "P": -1.05}, "in_equilibrium_with": ["elemental Ga", "solid AlP from the Materials Project", "solid GaP from the Materials Project", "solid Al₂O₃ from the Materials Project"]}, "unpaired_electrons": {"+1": 0, "0": 1, "-1": 0}}, "structure": {"cell": {"a": 5.465, "c": 10.935}, "sites": [["Ga", "4a", 0, 0, 0], ["Al", "4b", 0, 0, 0.5], ["P", "8d", 0.2496, 0.25, 0.125]], "relaxed_in": "r²SCAN", "starting_structure": "a calculated one from the Alexandria database"}, "ground_state": {"method": "r²SCAN", "program": "our DFT code", "energy_above_hull_meV_per_atom": 4, "magnetic_order": "none"}, "notes_on_the_results": {"notes": ["Aligned by the mean electrostatic potential, HSE06's valence-band top lies 0.29 eV below r²SCAN's, and its conduction-band bottom 0.08 eV above r²SCAN's, whose gap is 1.92 eV with the supercell's settings. Unless it is said below, a deep level stays put while those edges move, so its depth changes by that edge's shift.", "The charges' crossing (+1/−1) lies 1.51 eV above the valence-band top.", "At a charge of +1, it has 2 Al at 1.88 Å and 1 Ga at 2.16 Å, where P had 2 Ga at 2.37 Å and 2 Al at 2.37 Å (of which 1 Ga is now 3.36 Å away), and lies 0.5 Å off the site. At a charge of −1, it has 2 Al at 1.77 Å and 1 Ga at 2.49 Å, where P had 2 Ga at 2.37 Å and 2 Al at 2.37 Å (of which 1 Ga is now 2.92 Å away), and lies 0.9 Å off the site. At a charge of 0 the defect has the localised electron. 42% of its orbital is on one Ga, with 9% on one O and 14% in all on two P nearby. The Ga's 3 bonds to P, of 2.31 Å, lengthen by 0.06 Å. The Ga moves 0.44 Å relative to those neighbours.", "These energies put the crystal 4 meV per atom above its competing phases of other formulas, which is within the functional's error, so it is taken as level with them, which narrows the chemical potentials' range or fixes them.", "The following capture's numbers are only for information, and aren't settled, since the energy of one of its two charges isn't. At a charge of 0 the defect can capture a hole from the valence-band top, which frees 1.37 eV. The atoms then move, by 3.6 amu^½ Å in mass-weighted distance, and give 0.52 eV to phonons, so the emission peaks at 0.85 eV. Of that relaxation, 0.06 eV is the correction for the cell's size, mostly for the ions' polarisation beyond it. The motion and its forces are only those within the cell. By the forces that set off that motion, the phonons' mean energy is 31 meV, and so the Huang–Rhys factor is 17. That makes the band 0.30 eV wide at half its height in the cold, and 0.41 eV at 300 K. The two states' parabolas cross 0.35 eV up, which is the classical barrier to capture without light. Any error in HSE06's gap passes into these energies.", "At a charge of 0 the electron is loosely trapped. In our tests such ones came out up to 1.1 eV deeper than in HSE06, so that charge's energy and levels aren't settled. That charge may be the lowest in mid-gap, so the energy there isn't settled.", "These numbers aren't settled, and are only for information. The charges that came out stable are +1, 0 and −1. With the Fermi level at the valence-band top, the formation energy came out at 2.84 eV at a charge of 0. A localised carrier's energy is from an orbital of the distorted cell without it, and moves with its band edge from r²SCAN to HSE06. Counted from the valence-band top, the runs put the level (+1/0) at 1.36 eV and the level (0/−1) at 1.65 eV. In mid-gap the formation energy came out at 2.62 eV.", "Another form of this crystal is 1 meV per atom lower, so this one may be unstable to a distortion that this supercell can't hold."]}, "run_times": {"this_property": ["Our DFT code, r²SCAN single point (8 atoms, 75 k-points): 6 s on 4 vCPUs (AMD EPYC).", "Our DFT code, HSE06 single point with band energies (8 atoms, 75 k-points, bands at 3 k-points): 28 s on 16 vCPUs (AMD EPYC).", "Our DFT code, r²SCAN single point with band energies (8 atoms, 147 k-points, bands at 4 k-points): 9 s on 4 vCPUs (AMD EPYC).", "Our DFT code, r²SCAN DFPT Γ-point phonons, permittivity and Born charges with their ground state (8 atoms, 5×5×5 k-mesh, further k-points of its own for the field's response): 27 s on 16 vCPUs (AMD EPYC).", "pydefect, finite-size charge corrections, 14 runs: 2 to 3 s each on 4 vCPUs (AMD EPYC), summing to 29 s.", "Its runs, timed or not, include those on the perfect crystal, and any on an element, but not those behind its hull of competing phases."]}}